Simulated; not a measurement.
{"formula": "Sc2O3", "space_group": "Ia-3", "property": "Seebeck coefficient against doping and temperature", "of": {"carriers": "electrons"}, "method": {"name": "Boltzmann equation at a constant relaxation time, on HSE06's bands with spin–orbit coupling, as our own script fitted them to its levels and r²SCAN's", "program": "Our DFT code and BoltzTraP2 26.3.1", "known_error": "In our only tests with gaps over 1 eV in r²SCAN, on three oxides and TiCoSb, whose gaps reach 2.2 eV, it fell short of all 14 measured coefficients, typically by a third."}, "notes": ["BoltzTraP2 interpolated the bands from 46 k-points that symmetry leaves distinct, and misses further points near the edges by about 3 meV.", "Each mass is that of one parabolic band with as many electrons and the same conductivity or Seebeck coefficient.", "While one sign of carrier conducts, the coefficient depends on how the relaxation time changes with energy, and not on its length. The second set of values has scattering in proportion to the density of states, which in doped crystals missed measurements by more, nearly always falling short, and sometimes had the wrong sign.", "The highest power factor is sought among the dopings of 10¹⁷ to 10²¹ per cm³ that give the coefficient the carriers' own sign, and leave the Fermi level within 0.5 eV of the gap.", "Doping only moves the Fermi level in the static crystal's bands, which is crude at 10²¹ per cm³. Phonon drag and polarons are left out, and whether the crystal can be so doped or so heated isn't calculated.", "The remaining notes are on the crystal's structure and ground state.", "The gap in r²SCAN is typically 20 to 30% too narrow, by our tests."], "caution": "The crystal's structure or ground state is in some doubt; see the notes after the results.", "values": {"net_doping_per_cm3": [1e+18, 1e+19, 1e+20, 1e+21], "seebeck_coefficient_microvolt_per_K": {"300 K": [-501, -306, -129, -37], "600 K": [-592, -395, -205, -63], "900 K": [-646, -448, -254, -90]}, "seebeck_coefficient_with_scattering_by_density_of_states_microvolt_per_K": {"300 K": [-451, -258, -94, -11], "600 K": [-541, -344, -158, -17], "900 K": [-591, -393, -201, -33]}, "conductivity_over_relaxation_time_1e18_per_ohm_m_s": {"300 K": [0.026, 0.26, 2.5, 23], "600 K": [0.025, 0.25, 2.4, 21], "900 K": [0.023, 0.23, 2.2, 17]}, "fermi_level_above_the_conduction_band_bottom_eV": {"300 K": [-0.09, -0.02, 0.06, 0.31], "600 K": [-0.23, -0.11, 0.03, 0.29], "900 K": [-0.39, -0.21, -0.02, 0.25]}, "conductivity_mass_in_electron_masses": {"300 K": [1.1, 1.1, 1.1, 1.2], "600 K": [1.1, 1.1, 1.2, 1.4], "900 K": [1.2, 1.2, 1.3, 1.6]}, "seebeck_mass_in_electron_masses": {"300 K": [1.1, 1.1, 1.1, 1.2], "600 K": [1.1, 1.1, 1.1, 1.1], "900 K": [1.1, 1.1, 1.1, 1.1]}, "highest_power_factor_over_relaxation_time_1e10_W_per_m_K2_s": {"300 K": 4.2, "600 K": 12, "900 K": 18}, "doping_at_that_power_factor_per_cm3": {"300 K": 9e+19, "600 K": 3e+20, "900 K": 4e+20}, "seebeck_coefficient_at_that_power_factor_microvolt_per_K": {"300 K": -137, "600 K": -134, "900 K": -158}, "gap_of_these_bands_eV": 5.68}, "structure": {"cell": {"a": 9.836}, "sites": [["Sc", "8a", 0, 0, 0], ["Sc", "24d", 0.2859, 0, 0.25], ["O", "48e", 0.0955, 0.1415, 0.6311]], "relaxed_in": "r²SCAN", "starting_structure": "a measured one from the Crystallography Open Database"}, "ground_state": {"method": "r²SCAN", "program": "our DFT code", "energy_above_hull_meV_per_atom": 0, "magnetic_order": "none"}, "notes_on_the_results": {"notes": ["The bands are r²SCAN's, corrected by a fit to HSE06's own levels at 33 k-points. Near the edges the fit misses a point that is left out of it by about 2 meV, on average.", "The bands have a gap of 5.68 eV, against a gap of 4.43 eV in r²SCAN with spin–orbit coupling.", "Within 0.3 eV of their bottom, the conduction bands have minima at Γ (one valley).", "The remaining notes are on the crystal's structure and ground state.", "Only estimates put some other structures of this formula higher, so one may still be lower. They rest partly on a stored DFT result in ABINIT's r²SCAN, shifted by a fit to the scale of our DFT code's r²SCAN, and partly on a structure that a learned potential relaxed, and DFT didn't."]}, "run_times": {"this_property": ["Our DFT code, r²SCAN+SOC single point with band energies, 5 runs (40 atoms, 3×3×3 k-mesh): from 2.5 min (bands at 3 k-points) to 5.1 min (bands at 11 k-points) on 16 vCPUs, summing to 17 min.", "Gaussian-process model of a hybrid's correction to the bands, 3 runs: 1 to 2 s each on 4 vCPUs (Intel Xeon), summing to 4 s.", "Our DFT code, HSE06+SOC single point with band energies, 5 runs (40 atoms, 2×2×2 k-mesh, bands at 6 k-points, light settings): 4.8 to 14 min each on 32 vCPUs (AMD EPYC), summing to 38 min.", "BoltzTraP2, band interpolation and Boltzmann transport (40 atoms, 35 bands, 46 irreducible k-points): 8 s on 4 vCPUs (Intel Xeon).", "BoltzTraP2, band interpolation and search for valleys (40 atoms, 35 bands, 46 irreducible k-points): 2 s on 4 vCPUs (Intel Xeon).", "Together these used 25 vCPU-hours."]}}